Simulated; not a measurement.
{"formula": "Pd2V2O7", "space_group": "C2/c", "property": "electric field gradients and quadrupole couplings", "method": {"name": "r²SCAN", "program": "dft", "known_error": "In our tests on 74 crystals, 83 quadrupole couplings of various elements lay typically 10% from the measured ones, and within 25% four times in five, though small ones can be far off."}, "notes": ["The gradients are for atoms at rest. Vzz is the tensor's principal value of largest size. A coupling is the size of eQVzz/h, for the isotope's tabulated quadrupole moment Q (Stone, IAEA, INDC(NDS)-0833, 2021). A site's number counts its element's sites in the structure's order.", "The remaining notes are on the crystal's structure and ground state.", "In our tests on compounds of Rh, Ir, Pd, Pt or Au with oxygen or a halogen, the gap in r²SCAN was typically 30 to 50% narrower than HSE06's, which may itself be too wide."], "structure": {"cell": {"a": 8.408, "b": 8.112, "c": 10.348, "beta": 97.89}, "sites": [["Pd", "8f", 0.2102, 0.0666, 0.4925], ["V", "8f", 0.1924, 0.2718, 0.7811], ["O", "4e", 0, 0.6335, 0.25], ["O", "8f", 0.1693, 0.0888, 0.8487], ["O", "8f", 0.1855, 0.1063, 0.1206], ["O", "8f", 0.2362, 0.2572, 0.3712]], "relaxed_in": "r²SCAN", "starting_structure": "a calculated one from the Alexandria database"}, "values": {"sites": {"Pd": {"Vzz_1e21_V_per_m2": null}, "V": {"Vzz_1e21_V_per_m2": 3.28, "asymmetry": 0.32, "Vzz_axis": "at 79° to its shortest bond (to O)", "isotope": "51V", "quadrupole_coupling_size_MHz": 4.13, "highest_NQR_line_MHz": 0.875}, "O1": {"Vzz_1e21_V_per_m2": 3.26, "asymmetry": 0.0, "isotope": "17O", "quadrupole_coupling_size_MHz": 2.02, "highest_NQR_line_MHz": 0.606}, "O2": {"Vzz_1e21_V_per_m2": 5.63, "asymmetry": 0.68, "isotope": "17O", "quadrupole_coupling_size_MHz": 3.48, "highest_NQR_line_MHz": 0.971}, "O3": {"Vzz_1e21_V_per_m2": 6.44, "asymmetry": 0.45, "isotope": "17O", "quadrupole_coupling_size_MHz": 3.99, "highest_NQR_line_MHz": 1.15}, "O4": {"Vzz_1e21_V_per_m2": -6.92, "asymmetry": 0.1, "isotope": "17O", "quadrupole_coupling_size_MHz": 4.28, "highest_NQR_line_MHz": 1.28}}}, "ground_state": {"method": "r²SCAN", "program": "dft", "energy_above_hull_meV_per_atom": 51, "magnetic_order": "none"}, "notes_on_the_results": {"notes": ["In 10²¹ V/m², Vzz comes out as −20.4 (asymmetry 0.08) at Pd. That isn't given as a value, since it's what is left of large parts that cancel, on which our codes have disagreed.", "By Löwdin's projections, V's d orbitals hold 3.27 electrons, and dxy + dx²−y² − (dxz + dyz)/2 − dz² is +0.13, with z along the axis of Vzz. These counts move charge from anions to cations, so they compare only between sites with like neighbours, and to about 0.03 electron. A positive imbalance makes Vzz more positive, but uneven p orbitals, which aren't counted, often outweigh it."]}, "run_times": {"this_property": ["r²SCAN single point with electric field gradients (22 atoms, 120 k-points): 12 s on 16 vCPUs (Intel Xeon).", "r²SCAN single point (22 atoms, 120 k-points): 15 s on 16 vCPUs (AMD EPYC).", "Together these used 7.2 vCPU-minutes."]}}